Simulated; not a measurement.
{"formula": "LaPtCrO6", "space_group": "P-31c", "property": "magnetic ground state among collinear orders", "method": {"name": "r²SCAN", "program": "dft", "known_error": "On insulators without a U in our tests, it told rightly whether a magnet has a net moment or is an antiferromagnet in 124 of 135, missed measured ordered moments by 0.4 μB on average, and gave an order to 9 of 22 that really have none. Its competing phases and elements may have used one too. Put on one zero, their energies agreed within 0.13 meV per atom in nine of ten, but about one magnetic run in fifty ended in another state."}, "notes": ["The moments are spins alone, and a site's is that within a sphere whose radius is about 0.4 of its atom's shortest bond.", "The values with spin–orbit coupling rest on a further run, with no atom moved and the spins started along c. All the others leave it out.", "The ground state's two gaps alone don't show whether spin–orbit coupling has inverted the bands.", "With spin–orbit coupling a gap in r²SCAN is usually too narrow, unless the bands are inverted, so it needn't be nearer the real one than the gap without."], "caution": "Some of these results are doubtful; see the notes after them.", "values": {"magnetic_order": "antiferromagnetic", "kind_of_order_is_decided_in_this_method": false, "net_moment_μB_per_formula_unit": 0.0, "site_moments_μB": {"Pt": [0.12, -0.12], "Cr": [1.3, -1.3], "O": [0.06, -0.06]}, "with_spin_orbit": {"sizes_of_spin_moments_μB": {"Cr": 1.32}}, "without_it_on_the_same_k_points": {"sizes_of_spin_moments_μB": {"Cr": 1.3}}, "list_of_orders": [{"order": "spins opposed in none of the Cr–Cr pairs at 5.14 Å and half at 5.91 Å", "energy_meV_per_magnetic_atom": -0.1}, {"order": "the ground state's order (spins opposed in none of the Cr–Cr pairs at 5.14 Å and all at 5.91 Å)", "energy_meV_per_magnetic_atom": 0.0}, {"order": "parallel spins", "energy_meV_per_magnetic_atom": 0}, {"order": "spins opposed in 2/3 of the Cr–Cr pairs at 5.14 Å and 1/3 at 5.91 Å", "energy_meV_per_magnetic_atom": 9.9}]}, "structure": {"cell": {"a": 5.136, "c": 10.213}, "sites": [["La", "2b", 0, 0, 0], ["Pt", "2c", "1/3", "2/3", 0.25], ["Cr", "2d", "2/3", "1/3", 0.25], ["O", "12i", 0.0152, 0.3847, 0.6461]], "relaxed_in": "r²SCAN", "starting_structure": "a calculated one from the Open Quantum Materials Database"}, "ground_state": {"method": "r²SCAN", "program": "dft", "energy_above_hull_meV_per_atom": 104}, "notes_on_the_results": {"notes": ["By their coarse meshes of k-points, the list's energies can be several meV off.", "The magnetic order is undecided, since the lowest states are too close to rank with confidence. One of them has a net moment of 1.0 μB per formula unit, and the values are for another. Spins are parallel out to 5.14 Å, and opposed in all of the Cr–Cr pairs at 5.91 Å and in all at 7.83 Å. The spins form alternating (001) layers, 5.1 Å apart.", "This is the lowest state found from 12 collinear starts. The list's distances and energies, per Cr, are from rougher runs with fewer k-points, on the structure relaxed from parallel spins. With the full k-points, and relaxed only where that promised a gain, this state lies 0.2 meV per Cr below parallel spins. Relaxing this order promised next to no gain, so its structure is the one to which the parallel start relaxed. The gap depends on the order: in r²SCAN and on the same k-points, another state, with a net moment of 1.0 μB per formula unit, has a gap that is 0.22 eV narrower. The list leaves out further states, from +10.9 up.", "Without a U, the gap in r²SCAN of a compound with moments on an open d shell can be several times too narrow."]}}